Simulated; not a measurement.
{"formula": "MgAg2", "space_group": "Cmcm", "property": "relaxed structure and formation energy", "method": {"name": "r²SCAN", "program": "dft", "known_error": "On alloys and other crystals with few anions or none in our tests, it missed measured formation enthalpies by 0.05 eV per atom and volumes by 1.5% on average. Its competing phases and elements may have used any of our builds. Put on one zero, their energies agreed within 0.13 meV per atom in nine of ten, but about one magnetic run in fifty ended in another state."}, "notes": ["A learned potential took the relaxation's first steps, and DFT finished it. No distortion of lower symmetry was looked for, except any that an order of spins or orbitals brings, so the crystal may be unstable against one.", "The hull is built from a list of measured and predicted phases of these elements, in the same method. Most of those were relaxed by a learned potential and then loosely by DFT, which in a few left the potential's cell as it was.", "In our tests the cohesive energies of 22 transition metals missed by 0.4 eV per atom on average, and a compound carries its elements' errors in proportion.", "The states at the Fermi level are averaged over about 0.1 eV.", "A label such as Ag1 counts that element's sites, in the structure's order.", "The formation energy is relative to hcp Mg and fcc Ag."], "structure": {"cell": {"a": 3.23, "b": 14.177, "c": 4.641}, "sites": [["Mg", "4c", 0, 0.0981, 0.25], ["Ag", "4c", 0, 0.4332, 0.25], ["Ag", "4c", 0, 0.7658, 0.25]], "relaxed_in": "r²SCAN", "before_relaxation": {"source": "a calculated one from the Alexandria database", "space_group": "Cmcm", "cell": {"a": 3.194, "b": 14.5, "c": 4.717}, "sites": [["Mg", "4c", 0, 0.101, 0.25], ["Ag", "4c", 0, 0.4359, 0.25], ["Ag", "4c", 0, 0.7677, 0.25]]}}, "values": {"formation_energy_eV_per_atom": -0.138, "energy_above_hull_meV_per_atom": 20, "cohesive_energy_eV_per_atom": 2.62, "band_gap_eV": 0.0, "states_at_fermi_level_per_eV_per_atom": 0.29, "unenhanced_sommerfeld_coefficient_mJ_per_K2_per_mol_of_atoms": 0.69, "density_g_per_cm3": 7.5, "volume_Å3_per_atom": 17.71, "magnetic_order": "none", "dimensions_of_bonding": 3, "is_polar": false, "nearest_neighbours_Å": {"Mg–Ag": 2.84, "Ag–Ag": 2.86}, "neighbours": {"Mg": "10 Ag at 2.84 to 3.02 Å and 2 Mg at 3.23 Å", "Ag1": "6 Mg (2 at 2.84 and 4 at 2.86 Å) and 6 Ag (2 at 2.87, 2 at 2.99 and 2 at 3.23 Å)", "Ag2": "8 Ag (4 at 2.86, 2 at 2.87 and 2 at 3.23 Å) and 4 Mg (2 at 2.87 and 2 at 3.02 Å)"}, "lowest_mixture_of_other_formulas": [{"formula": "MgAg3", "space_group": "Cmcm", "share_of_atoms": 0.667, "formation_energy_eV_per_atom": -0.13, "structure_is_by_analogy": true}, {"formula": "MgAg", "space_group": "Pm-3m", "share_of_atoms": 0.333, "formation_energy_eV_per_atom": -0.211, "structure_is_from": "the Materials Project"}], "energy_above_that_mixture_meV_per_atom": 20}, "notes_on_the_results": {"notes": ["Another structure of this formula, one from the Materials Project in space group Cmcm too but with its atoms arranged differently, lies 6 meV per atom below the crystal. That structure has a formation energy of −0.144 eV per atom and 17.7 Å³ per atom, and is listed with 6 atoms in its primitive cell. On its own mesh of k-points, that structure's gap is zero in r²SCAN.", "No lower state came from starting with parallel spins."]}, "run_times": {"relaxation_and_ground_state": ["The learned potential PET-MAD, first guess at the structure, which DFT may not use (6 atoms): 21 s on 4 vCPUs (AMD EPYC).", "r²SCAN single point, 5 runs (6 atoms): from 6 s (336 k-points, light settings) to 23 s (972 k-points) on 4 vCPUs (Intel Xeon), summing to 64 s.", "r²SCAN relaxation (6 atoms, 360 k-points, 5 steps): 31 s on 4 vCPUs (Intel Xeon).", "r²SCAN relaxation (6 atoms, 972 k-points, 9 steps): 9 s on 16 vCPUs (AMD EPYC).", "r²SCAN single point with band energies (6 atoms, 450 k-points, bands at 316 k-points): 5 s on 16 vCPUs (AMD EPYC).", "Together these used 11 vCPU-minutes."]}}